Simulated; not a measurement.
{"formula": "NaCeCu2Cl8", "space_group": "P-1", "property": "magnetic ground state among collinear orders", "method": {"name": "r²SCAN+U (U = 1 eV on Ce)", "program": "dft", "known_error": "On oxides and halides of Ce and uranium we have tested it on only two measured magnets, which are too few to give its error."}, "notes": ["The moments are spins alone, and a site's is that within a sphere whose radius is about 0.4 of its atom's shortest bond.", "A label such as Cl4 counts that element's sites, in the structure's order.", "r²SCAN binds monovalent Cu in halides too weakly against divalent Cu and the metal, by 0.3 to 0.5 eV for each Cu atom in our tests against measurement. So it makes the real CuCl, CuBr and CuI unstable, and halides with less Cu too stable."], "caution": "Some of these results are doubtful; see the notes after them.", "structure": {"cell": {"a": 6.315, "b": 6.618, "c": 8.276, "alpha": 108.11, "beta": 89.71, "gamma": 103.4}, "sites": [["Na", "1a", 0, 0, 0], ["Ce", "1b", 0, 0, 0.5], ["Cu", "2i", 0.4513, 0.6406, 0.1681], ["Cl", "2i", 0.1035, 0.7759, 0.6802], ["Cl", "2i", 0.1187, 0.7523, 0.2027], ["Cl", "2i", 0.401, 0.2594, 0.5618], ["Cl", "2i", 0.4287, 0.275, 0.0634]], "relaxed_in": "r²SCAN+U (U = 1 eV on Ce)", "starting_structure": "a calculated one from the Alexandria database"}, "values": {"magnetic_order": "ferromagnetic", "kind_of_order_is_decided_in_this_method": false, "net_moment_μB_per_formula_unit": 1.0, "magnetisation_T": 0.037, "site_moments_μB": {"Ce": -0.05, "Cu": 0.37, "Cl4": 0.09}, "list_of_orders": [{"order": "spins opposed in none of the Cu–Cu pairs at 2.98 Å, none at 5.97 Å and all at 6.13 Å", "energy_meV_per_magnetic_atom": 0.0}, {"order": "spins opposed in none of the Cu–Cu pairs at 2.98 Å, all at 5.97 Å and all at 6.13 Å", "energy_meV_per_magnetic_atom": 0.0}, {"order": "parallel spins", "energy_meV_per_magnetic_atom": 0}, {"order": "spins opposed in none of the Cu–Cu pairs at 2.98 Å, half at 5.97 Å and all at 6.13 Å", "energy_meV_per_magnetic_atom": 0.1}, {"order": "spins opposed in all of the Cu–Cu pairs at 2.98 Å, half at 5.97 Å and none at 6.13 Å", "energy_meV_per_magnetic_atom": 80}]}, "ground_state": {"method": "r²SCAN+U", "program": "dft", "energy_above_hull_meV_per_atom": 95}, "notes_on_the_results": {"notes": ["By their coarse meshes of k-points, the list's energies can be several meV off.", "The magnetic order is undecided, since the lowest states are too close to rank with confidence. One of them has opposed spins and no net moment, and the values are for another.", "This is the lowest state found from 23 collinear starts. The list's distances and energies, per Cu, are from rougher runs with fewer k-points, on the structure relaxed from parallel spins. With the full k-points, and relaxed only where that promised a gain, the best other state lies within 0.1 meV per Cu of it. The gap depends on the order: in r²SCAN+U and on the same k-points, another state, with opposed spins and no net moment, has a gap that is 0.05 eV wider. In the rougher runs, an opposed order at +0.1 meV per Cu has a gap in r²SCAN+U that is 0.15 eV wider than parallel spins'. The list leaves out further states, from +0.1 up. In the list, the state at +80 is a metal.", "The crystal has moments on Cu, which has no U, and in our tests on such compounds the gap in r²SCAN+U was typically a third of HSE06's."]}}